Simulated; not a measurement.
{"formula": "Nb3Al3N", "space_group": "Fd-3m", "property": "relaxed structure and formation energy", "method": {"name": "r²SCAN", "program": "dft", "known_error": "On alloys and other crystals with few anions or none in our tests, it missed measured formation enthalpies by 0.05 eV per atom and volumes by 1.5% on average. Its competing phases and elements may have used any of our builds. Put on one zero, their energies agreed within 0.13 meV per atom in nine of ten, but about one magnetic run in fifty ended in another state."}, "notes": ["A learned potential took the relaxation's first steps, and DFT finished it. No distortion of lower symmetry was looked for, except any that an order of spins or orbitals brings, so the crystal may be unstable against one.", "The hull is built from a list of measured and predicted phases of these elements, in the same method. Most of those were relaxed by a learned potential and then loosely by DFT, which in a few left the potential's cell as it was.", "In our tests the cohesive energies of 22 transition metals missed by 0.4 eV per atom on average, and a compound carries its elements' errors in proportion.", "The states at the Fermi level are averaged over about 0.1 eV.", "A label such as Al1 counts that element's sites, in the structure's order.", "The formation energy is relative to bcc Nb, fcc Al and N₂ molecules.", "Our list of phases has no other structure of this formula, so none was compared."], "structure": {"origin_choice": 2, "cell": {"a": 11.707}, "sites": [["Nb", "48f", 0.4311, 0.125, 0.125], ["Al", "16c", 0, 0, 0], ["Al", "32e", 0.2125, 0.2125, 0.2125], ["N", "16d", 0.5, 0.5, 0.5]], "relaxed_in": "r²SCAN", "before_relaxation": {"source": "a calculated one from the Alexandria database", "space_group": "Fd-3m", "origin_choice": 2, "cell": {"a": 11.781}, "sites": [["Nb", "48f", 0.4312, 0.125, 0.125], ["Al", "16c", 0, 0, 0], ["Al", "32e", 0.213, 0.213, 0.213], ["N", "16d", 0.5, 0.5, 0.5]]}}, "values": {"formation_energy_eV_per_atom": -0.716, "energy_above_hull_meV_per_atom": 42, "cohesive_energy_eV_per_atom": 5.7, "band_gap_eV": 0.0, "states_at_fermi_level_per_eV_per_atom": 0.45, "unenhanced_sommerfeld_coefficient_mJ_per_K2_per_mol_of_atoms": 1.05, "density_g_per_cm3": 6.19, "volume_Å3_per_atom": 14.32, "magnetic_order": "none", "dimensions_of_bonding": 3, "is_polar": false, "nearest_neighbours_Å": {"Nb–N": 2.22, "Al–Al": 2.56}, "neighbours": {"Nb": "2 N at 2.22 Å (137° apart), 6 Al (2 at 2.72, 2 at 2.94 and 2 at 2.96 Å) and 8 Nb (4 at 3.07 and 4 at 3.21 Å)", "Al1": "6 Al at 2.56 Å and 6 Nb at 2.96 Å [icosahedron]", "Al2": "6 Al (3 at 2.56 and 3 at 2.90 Å) and 6 Nb (3 at 2.72 and 3 at 2.94 Å) [icosahedron]", "N": "6 Nb at 2.22 Å [NNb₆ octahedron]"}, "lowest_mixture_of_other_formulas": [{"formula": "Nb3Al2N", "space_group": "P4_132", "share_of_atoms": 0.75, "formation_energy_eV_per_atom": -0.796, "structure_is_from": "the Materials Project"}, {"formula": "NbAl3", "space_group": "I4/mmm", "share_of_atoms": 0.214, "formation_energy_eV_per_atom": -0.481, "structure_is_from": "the Materials Project"}, {"formula": "AlN", "space_group": "P6_3mc", "share_of_atoms": 0.036, "formation_energy_eV_per_atom": -1.631, "structure_is_from": "the Materials Project"}], "energy_above_that_mixture_meV_per_atom": 42}, "notes_on_the_results": {"notes": ["No lower state came from starting with parallel or opposed spins."]}, "run_times": {"relaxation_and_ground_state": ["The learned potential PET-MAD, first guess at the structure, which DFT may not use (28 atoms): 15 s on 4 vCPUs (AMD EPYC).", "r²SCAN single point, 4 runs (28 atoms): from 20 s (5×5×5 k-mesh, light settings) to 37 s (6×6×6 k-mesh) on 4 vCPUs (Intel Xeon), summing to 1.8 min.", "r²SCAN single point, 9 runs (spin-polarised, light settings): from 6 s to 27 s (both of those: 28 atoms, 5×5×5 k-mesh) on 16 vCPUs, summing to 1.8 min.", "r²SCAN relaxation (28 atoms, 5×5×5 k-mesh, 5 steps): 18 s on 16 vCPUs (Intel Xeon).", "r²SCAN single point with band energies (28 atoms, 5×5×5 k-mesh, bands at 29 k-points): 9 s on 16 vCPUs (AMD EPYC).", "Together these used 44 vCPU-minutes."]}}